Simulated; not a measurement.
{"formula": "VMnCo4Si2", "space_group": "R-3m", "property": "optical response and colour of a metal", "method": {"name": "r²SCAN", "program": "dft", "known_error": "In our tests on 21 metals, its reflectance near 633 nm missed the measured one by 4 percentage points in the median, but by 19 to 28 in copper, TiN and AuAl₂, and in an earlier test by 38 in VN."}, "notes": ["The spectrum is that of independent particles, without local fields or spin–orbit coupling. The free electrons' damping isn't calculated, but taken as 0.1 eV. The transitions between bands are smeared by 0.1 eV, and their lifetimes, which would smooth peaks and dips, are left out.", "A reflectance is a flat surface's at normal incidence, and the colour is that of its mirror reflection in daylight. They and ε are means over polarisations. The film is free-standing and has that mean ε, and the sunlight is AM1.5G. The sphere is far smaller than the wavelength, and a value for a range is a mean over photon energy. The dip is the lowest clear local minimum from 390 to 750 nm, and its place is only rough.", "These are the figures of the magnetic order that is given, and can change much with that order. The plasma energy and colour can be far off if the moments are false.", "The lowest plasmon is taken as the first energy at which ε₁ rises through zero with an ε₂ under 2, or under 5 if that zero is sharp. The strongest peak of energy loss can lie far higher. Over 8 eV ε₁ often grazes zero, so the plasmon can be many eV wide, and another zero could have counted. Its energy hasn't been tested against measurement.", "The remaining notes are on the crystal's structure and ground state.", "r²SCAN puts the magnetic metals Cr, Fe and Co too low in energy beside many of their compounds, so one that has been made can seem unstable, most of all where that element is among its competing phases.", "r²SCAN can give a metal moments that are too large, or that the real one lacks, and can choose the wrong order."], "values": {"unscreened_plasma_energy_of_free_electrons_eV": 2.34, "least_unscreened_plasma_energy_over_polarisations_eV": 2.17, "polarisation_of_plasmon_and_onset": "across c", "lowest_plasmon_eV": 21.13, "interband_onset_eV": null, "reflectance_percent": {"450 nm": 57, "550 nm": 47, "633 nm": 44, "650 nm": 45}, "permittivity_at_633_nm": {"ε1": 13, "ε2": 15}, "dip_in_reflectance": {"wavelength_nm": 620, "reflectance_percent": 44}, "interband_ε2": {"0.5 eV": 26, "0.75 eV": 19, "1 eV": 16, "1.25 eV": 21, "1.5 eV": 25, "2 eV": 14, "3 eV": 34, "5 eV": 9.7}, "colour_CIELAB": {"L*": 75, "a*": 0, "b*": -10, "C*": 10}, "sunlight_absorbed_by_an_opaque_piece_percent": 49, "daylight_through_a_10_nm_film_percent": 22, "width_of_hyperbolic_range_eV": 0.0, "absorption_of_a_small_sphere_in_water_um2_per_um3": {"400 to 700 nm": 6.5, "700 to 1350 nm": 3.5}, "mean_interband_ε2_from_800_to_2500_nm": 20}, "structure": {"cell": {"a": 3.973, "c": 19.433}, "sites": [["V", "3a", 0, 0, 0], ["Mn", "3b", 0, 0, 0.5], ["Co", "6c", 0, 0, 0.1239], ["Co", "6c", 0, 0, 0.3742], ["Si", "6c", 0, 0, 0.2491]], "relaxed_in": "r²SCAN", "starting_structure": "a calculated one from the Materials Project"}, "ground_state": {"method": "r²SCAN", "program": "dft", "energy_above_hull_meV_per_atom": 8, "magnetic_order": "ferromagnetic"}, "notes_on_the_results": {"notes": ["The free electrons' plasma energy is 2.34 eV (2.4 across c and 2.2 along c). The plasmon is given for light polarised across c, where the crystal conducts best. That polarisation's ε₁ first rises through zero at 0.49 eV, but with an ε₂ of 29 that is too damped to count as a plasmon. The lowest zero that is sharp, or has little loss, is the plasmon at 21.13 eV.", "Up to 8 eV, the mean ε₂ of the transitions between bands has local peaks of 25 at 1.5 eV and 35 at 2.9 eV. For light polarised across c, the ε₂ of the transitions between bands is already over 1 at 0.3 eV, the lowest energy that is looked at, so no onset is given. A clear window, in which it stays under 1 just above the plasmon, is looked for only where the plasmon lies under 5 eV.", "Between 0.5 and 5 eV, a small sphere of it in water absorbs with its most prominent peak at 1.88 eV, where its cross-section for each volume is 6.5 μm² per μm³ and ε is 10 + 17i for the polarisation that absorbs most. By 5 eV that cross-section has risen further, to 51. The sphere's plasmon needs ε₁ near −3.5 and a small ε₂.", "From 6.72 eV to 6.98 eV, ε₁ is negative for one polarisation and positive for another, and that is the widest of several such stretches. But to count as hyperbolic it has to be larger in size than ε₂ in both, and no such range is 0.05 eV wide. Within that stretch it comes nearest at 6.84 eV, where ε is −0.44 + 7.4i across c and 0.23 + 7.2i along c.", "The remaining notes are on the crystal's structure and ground state.", "The crystal lies 8 meV per atom above another structure of this formula, one from our own calculations in space group P4/mmm."]}, "run_times": {"this_property": ["r²SCAN single point with independent-particle optics (8 atoms, 1,323 k-points, 117 bands, k·p interpolation between the k-points, spin-polarised): 63 s on 16 vCPUs (AMD EPYC)."]}}